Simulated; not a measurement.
{"formula": "KNaBiCl6", "space_group": "P312", "property": "refractive index and optical absorption", "method": {"name": "r²SCAN+rVV10 by independent particles, moved to HSE06's gap, without excitons, local fields, phonons or spin–orbit coupling", "program": "dft", "known_error": "We have no test on magnets, and in our tests on 54 other crystals with direct gaps over 1.2 eV, it missed the refractive index measured below the gap by 3% on average."}, "notes": ["The onsets share the error of HSE06's gap. We have no test on such magnets, and in our tests on 44 magnetic insulators of 3d metals HSE06 missed the measured gap by 0.7 eV on average.", "The remaining notes are on the crystal's structure and ground state.", "r²SCAN+rVV10 can choose the wrong magnetic order, or give one to a crystal that really has none."], "caution": "Some of these results are doubtful; see the notes after them.", "structure": {"cell": {"a": 6.975, "c": 6.508}, "sites": [["K", "1a", 0, 0, 0], ["Na", "1d", "1/3", "2/3", 0.5], ["Bi", "1f", "2/3", "1/3", 0.5], ["Cl", "6l", 0.3747, 0.0157, 0.2678]], "relaxed_in": "r²SCAN+rVV10", "starting_structure": "a calculated one from the Alexandria database"}, "values": {"refractive_index_at_long_wavelengths": 1.97, "electronic_permittivity": 3.88, "refractive_index_at_589_nm": 1.94, "refractive_index_at_589_nm_by_polarisation": {"across c": 2.06, "along c": 1.7}, "birefringence_at_long_wavelengths": 0.065, "birefringence_at_589_nm": 0.365, "abbe_number": null, "onset_of_direct_absorption_at_1_per_μm_eV": 0.94, "onset_above_band_gap_eV": 0.07, "onset_of_direct_absorption_at_10_per_μm_eV": 0.94, "direct_absorption_at_589_nm_per_μm": 7.8, "efficiency_of_an_ideal_solar_cell_0.5_μm_thick_by_direct_absorption_percent": 15.0}, "ground_state": {"method": "r²SCAN+rVV10", "program": "dft", "energy_above_hull_meV_per_atom": 84, "magnetic_order": "antiferromagnetic"}, "notes_on_the_results": {"notes": ["Every transition is moved up by 0.52 eV, which makes the least direct gap 0.94 eV, as in HSE06. The band gap in HSE06 is 0.87 eV, and without phonons nothing is absorbed between the two.", "The transition across r²SCAN+rVV10's least direct gap is weak: its Kane energy 2|p|²/m is 0.11 eV, as a mean over polarisations (0.00 across c and 0.34 along c). No transition at that point up to 3.0 eV higher has a mean Kane energy of 1 eV.", "Up to 8 eV, the mean ε₂, smoothed by 0.1 eV, has 5 peaks, of which the lowest in energy and the most prominent are 2.5 at 1.0 eV, 7.1 at 4.3 eV, 3.5 at 5.7 eV and 7.4 at 7.4 eV.", "Light of 589 nm lies above the direct gap, so the index there is the real part of a complex one, which we haven't tested and which can change fast with the wavelength. The mean index doesn't rise from 656 nm to 486, where it is 1.88 and 1.68, so it has no Abbe number.", "The mean indices, the absorption, its onsets and the efficiency are from n and k averaged over the three principal polarisations, whose permittivities are the eigenvalues of the complex tensor. The electronic permittivity is the mean of those eigenvalues in the static limit, and so needn't be the mean index squared. At 589 nm the three polarisations have indices of 1.70, 2.06 and 2.06, and coefficients 4πk/λ of 3.6, 10 and 10 per μm. Where the polarisations differ much, a real film or powder can be far from their mean, depending on its grains' size and orientation.", "Sunlight (AM1.5G) offers 52.1 mA/cm² above the band gap of 0.87 eV, of which a film 500 nm thick on a mirror, with no reflection at its front, absorbs 28.5 by direct transitions. With only the radiative loss of a perfect absorber with that gap, a film's efficiency would be 15.0%. That is as uncertain as the absorption near the edge.", "The shift exceeds the gap that it corrects, so the strength of the absorption near the edge is uncertain. Where that absorption is strong, the index is uncertain too, even at long wavelengths. In a magnet one shift for all transitions is crude, and those within an ion's own shell, which colour many such crystals, are missing. If p, d or f levels of Bi form a band edge, spin–orbit coupling mixes them, which can brighten a weak or forbidden transition, though not one that parity forbids.", "The remaining notes are on the crystal's structure and ground state.", "Each spin is spread over several atoms or lies between them. The spin density's absolute value adds up to 1.10 μB per formula unit, and the moments within atomic spheres, without their signs, to 0.84. The state that counts as parallel spins has a net moment of 1.00 μB per formula unit.", "In r²SCAN+rVV10, a gap as narrow as this crystal's is often half the real one, or less.", "By the formula's charges, its Bi has a partly filled s shell, so in the real crystal those ions may split into two valences, and have no moments. In our tests the lowest forms of BaBiO₃, SrBiO₃ and BiO₂ had two Bi sites and no moments."]}, "run_times": {"this_property": ["HSE06 single point with band energies (18 atoms, 18 k-points, bands at 3 k-points, spin-polarised): 2.2 min on 16 vCPUs (Intel Xeon).", "r²SCAN+rVV10 single point with independent-particle optics, 2 runs (18 atoms, 196 k-points, spin-polarised): 5.0 min (1 k-point for the optics, 24 empty bands) and 93 min (96 empty bands, k·p interpolation between the k-points) on 4 vCPUs (Intel Xeon).", "Together these used 7.1 vCPU-hours."]}}